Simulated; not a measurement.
{"material": "amorphous Al₂Zr₂O₇ on monolayer WSe₂", "family": "amorphous insulators on monolayer channels", "design": {"channel": "WSe2", "host": "Al", "guest": "Zr", "share": 0.5, "nitrogen": 0}, "what": "one periodic stack of amorphous Al₂Zr₂O₇ and monolayer WSe₂, with two interfaces", "formula": "Al24W12Zr24H8O88Se24", "method": "A stack is periodic, with one perfect trigonal prismatic sheet of 12 formula units between the two faces of a film of the insulator. The film was melted and quenched alone by the learned potential PET-MAD, with every mass set to 25 u, and four hydrogens on each face, which extra anions balance (two H₂O in an oxide). Restraints kept it within 21 Å, the anions apart, and each hydrogen on an anion near its face. That potential, with D3's dispersion, laid the sheet on the film and set the stack's height. Then r²SCAN+rVV10 relaxed its atoms for up to about eight steps at Γ, and r²SCAN at one other k-point lined up the sheet and the film's middle by the potentials at their atoms. The insulator's edges are medians over 6 cells of the glass alone, which PET-MAD quenched and r²SCAN relaxed. They are from PBE0 with 1/ε∞ of exact exchange, in one snapshot of PET-MAD's zero-point and 300 K vibrations. The sheet is cut from the 2H crystal, as r²SCAN+rVV10 relaxes that. Its edges are the free sheet's in HSE06, each moved as spin–orbit coupling moves r²SCAN's. The code is our DFT code, but for the crystal, the spin–orbit shifts and the glass's ε∞, which are VASP's.", "check_against_measurements": {"summary": "This method failed its check, against 20 barriers for holes by photoemission on MoS₂ and WS₂ of one or more layers. A change of insulator was 1.31 eV off (root mean square), where 0.5 was allowed and predicting no change gives 1.28. The values were 1.0 eV off, and the worst, one each of TiO₂ and ZnO, 2.5 eV. Three changes of channel on silica were 0.95 eV off, against 0.57. Six conduction edges by internal photoemission were from 0.4 eV too low to 1.4 eV too high. These figures are from before hydrogen was tethered to the anions in the melt. The channel's gap, which the barrier for electrons subtracts, is unchecked, as are the density, the permittivity and the bonds.", "properties": {}}, "caveats": ["The barriers rest on the dipoles of the film's faces, which the potential and the assumed amount of hydrogen set, and the standard errors leave that out. The potential feels no long-range field, and nothing keeps a film unpolarised. So a stack's barriers are for the film's middle, between faces whose own can differ by 2 eV. An insulator that is grown on a sheet may meet it quite differently, and its screening of the sheet's gap isn't included.", "A stack has a gap if r²SCAN gives it over 0.3 eV at its one k-point. The others are averaged in, and the mean is unsound if they are the majority.", "By our own rule, a cell is partly crystallised if its cations' strongest Bragg peak is over half a perfect crystal's. Glassy ones have 0.15 to 0.4 of it, and some lie between.", "The hybrid's gaps of these glasses can miss those of real films by about 2 eV either way. Silica's is 9.9 eV against a measured 8.9 (Afanas'ev and Stesmans, 2000).", "The quick quench leaves defects in some films, such as molecules of water, or silicon with under four anions."], "this_stack": {"electron_barrier_ev": 0.997, "hole_barrier_ev": 3.571, "r2scan_gap_at_one_k_point_ev": 2.203}, "mean_of_all_stacks": {"electron_barrier_ev": 1.216, "hole_barrier_ev": 3.355, "percent_with_a_gap": 100.0}, "partly_crystallised": false, "strongest_bragg_peak_of_the_cations": 0.283, "closest_pair_across_without_hydrogen": {"atoms": "Se–O", "angstrom": 2.93}, "hydrogens_on_no_anion": 0, "oxygens_with_two_or_more_hydrogens": 1, "quench_ps": 14.1, "structure_from_learned_potential": {"lattice_angstrom": [[11.424, 0.0, 0.0], [-5.712, 9.894, 0.0], [0.0, 0.0, 25.6]], "sites_fractional": [["W", 0.1646, 0.6628, 0.0647], ["Se", 0.8313, 0.329, 0.9986], ["Se", 0.8315, 0.3297, 0.129], ["W", 0.3314, 0.9971, 0.0645], ["Se", 0.9987, 0.6626, 0.9997], ["Se", 0.9972, 0.6624, 0.1292], ["W", 0.1637, 0.1626, 0.0637], ["Se", 0.8322, 0.8299, 0.999], ["Se", 0.8309, 0.8296, 0.1289], ["W", 0.3304, 0.4959, 0.0638], ["Se", 0.9979, 0.1632, 0.9986], ["Se", 0.9981, 0.1634, 0.1289], ["W", 0.4977, 0.8303, 0.0641], ["Se", 0.1649, 0.4972, 0.9989], ["Se", 0.1647, 0.4957, 0.1292], ["W", 0.4985, 0.3292, 0.0636], ["Se", 0.1653, 0.9964, 0.9992], ["Se", 0.1645, 0.9971, 0.1292], ["W", 0.6657, 0.6629, 0.0638], ["Se", 0.3313, 0.3294, 0.9987], ["Se", 0.3309, 0.329, 0.128], ["W", 0.8317, 0.9969, 0.0639], ["Se", 0.4982, 0.6626, 0.9994], ["Se", 0.498, 0.6624, 0.1284], ["W", 0.6649, 0.1632, 0.0639], ["Se", 0.3298, 0.8302, 0.0001], ["Se", 0.3317, 0.83, 0.1294], ["W", 0.8318, 0.4956, 0.0636], ["Se", 0.4979, 0.1622, 0.9989], ["Se", 0.4989, 0.1641, 0.1291], ["W", 0.9983, 0.83, 0.0644], ["Se", 0.6652, 0.4961, 0.9986], ["Se", 0.6658, 0.4959, 0.1279], ["W", 0.998, 0.3297, 0.0639], ["Se", 0.6645, 0.9962, 0.9989], ["Se", 0.6648, 0.9966, 0.1289], ["O", 0.7659, 0.8058, 0.6246], ["O", 0.2761, 0.588, 0.3491], ["Al", 0.1281, 0.235, 0.6978], ["Al", 0.4223, 0.7297, 0.8354], ["O", 0.1147, 0.7149, 0.6101], ["O", 0.4626, 0.2266, 0.7703], ["O", 0.8984, 0.9882, 0.5593], ["O", 0.1775, 0.6844, 0.4273], ["O", 0.3863, 0.415, 0.5543], ["Al", 0.2946, 0.7405, 0.3767], ["O", 0.2571, 0.9972, 0.8164], ["O", 0.3654, 0.8458, 0.6044], ["O", 0.4502, 0.2327, 0.5178], ["O", 0.8314, 0.2836, 0.7947], ["Zr", 0.0733, 0.4096, 0.343], ["O", 0.3564, 0.7935, 0.787], ["O", 0.1123, 0.8981, 0.4246], ["Al", 0.4212, 0.0631, 0.511], ["O", 0.2796, 0.3716, 0.6588], ["O", 0.5177, 0.0396, 0.76], ["O", 0.9069, 0.2354, 0.5366], ["O", 0.0566, 0.7987, 0.8834], ["O", 0.6274, 0.8753, 0.5626], ["O", 0.3357, 0.2625, 0.2716], ["O", 0.6978, 0.7239, 0.7282], ["Al", 0.0706, 0.3348, 0.505], ["O", 0.9189, 0.4307, 0.6263], ["O", 0.4624, 0.443, 0.3417], ["O", 0.7493, 0.1058, 0.617], ["Zr", 0.9338, 0.2621, 0.6197], ["O", 0.2954, 0.1421, 0.6], ["Zr", 0.6668, 0.3204, 0.5142], ["Al", 0.9373, 0.6866, 0.8395], ["O", 0.6178, 0.4601, 0.4792], ["O", 0.3987, 0.7584, 0.503], ["O", 0.3239, 0.2468, 0.4183], ["O", 0.4602, 0.0508, 0.6571], ["O", 0.0083, 0.3488, 0.44], ["Zr", 0.0092, 0.5393, 0.4568], ["O", 0.064, 0.7015, 0.5139], ["O", 0.7091, 0.468, 0.7526], ["Zr", 0.119, 0.0925, 0.4293], ["O", 0.739, 0.006, 0.7404], ["Zr", 0.5331, 0.7748, 0.4555], ["O", 0.5683, 0.093, 0.5461], ["Al", 0.8152, 0.8997, 0.7452], ["Al", 0.8136, 0.1866, 0.7389], ["Al", 0.9617, 0.4483, 0.8029], ["O", 0.9876, 0.5244, 0.7373], ["O", 0.9798, 0.4216, 0.2807], ["O", 0.6697, 0.1495, 0.3612], ["Zr", 0.5659, 0.4022, 0.2864], ["O", 0.4216, 0.5465, 0.4348], ["Zr", 0.468, 0.053, 0.3721], ["O", 0.1311, 0.5139, 0.8141], ["Zr", 0.8266, 0.1604, 0.4134], ["Zr", 0.1801, 0.7042, 0.7463], ["Al", 0.3553, 0.4928, 0.3695], ["Zr", 0.4196, 0.5995, 0.6798], ["O", 0.7104, 0.2414, 0.7024], ["O", 0.4292, 0.05, 0.4444], ["O", 0.9431, 0.0767, 0.4237], ["Zr", 0.247, 0.9347, 0.626], ["Zr", 0.7287, 0.0653, 0.5282], ["O", 0.6885, 0.9761, 0.4571], ["Zr", 0.4743, 0.3362, 0.6074], ["Al", 0.7137, 0.665, 0.6646], ["O", 0.1713, 0.2541, 0.4911], ["O", 0.8293, 0.6077, 0.6534], ["O", 0.0484, 0.7535, 0.7845], ["Al", 0.1314, 0.8673, 0.4898], ["Zr", 0.0949, 0.9489, 0.7541], ["O", 0.2741, 0.9209, 0.5329], ["O", 0.3899, 0.5634, 0.8251], ["O", 0.9073, 0.2267, 0.3429], ["Al", 0.7561, 0.6294, 0.481], ["O", 0.7937, 0.7108, 0.8338], ["Al", 0.3701, 0.2986, 0.7338], ["O", 0.9818, 0.7477, 0.3332], ["O", 0.4605, 0.487, 0.739], ["O", 0.8603, 0.4715, 0.5195], ["O", 0.5508, 0.5494, 0.6399], ["O", 0.7347, 0.2239, 0.4684], ["Zr", 0.4073, 0.3776, 0.4755], ["O", 0.2813, 0.877, 0.3464], ["Al", 0.933, 0.946, 0.6321], ["O", 0.1099, 0.0072, 0.5033], ["Al", 0.5272, 0.1682, 0.7099], ["Zr", 0.8185, 0.4517, 0.6958], ["O", 0.6548, 0.2947, 0.2578], ["Zr", 0.6626, 0.3608, 0.8222], ["O", 0.3221, 0.6006, 0.6101], ["Al", 0.5484, 0.899, 0.7551], ["O", 0.5105, 0.8155, 0.6906], ["O", 0.9556, 0.4891, 0.3767], ["Zr", 0.7882, 0.3217, 0.3102], ["O", 0.1983, 0.8646, 0.7034], ["O", 0.867, 0.6225, 0.4343], ["Zr", 0.5876, 0.6032, 0.7968], ["Al", 0.8837, 0.598, 0.3667], ["O", 0.1328, 0.5113, 0.5172], ["O", 0.5248, 0.4868, 0.2246], ["Al", 0.756, 0.815, 0.5533], ["O", 0.117, 0.3186, 0.5759], ["Zr", 0.1241, 0.1224, 0.5644], ["O", 0.1684, 0.062, 0.3507], ["O", 0.5829, 0.7982, 0.8018], ["O", 0.7416, 0.625, 0.2684], ["O", 0.2648, 0.577, 0.7254], ["O", 0.6573, 0.3735, 0.5898], ["Al", 0.1292, 0.8879, 0.3563], ["Al", 0.2763, 0.4364, 0.5952], ["Al", 0.2457, 0.4749, 0.7836], ["O", 0.9427, 0.9178, 0.6999], ["O", 0.739, 0.4627, 0.3368], ["O", 0.6844, 0.7378, 0.487], ["Al", 0.4362, 0.0854, 0.8101], ["O", 0.8738, 0.5092, 0.8423], ["O", 0.5788, 0.4628, 0.8451], ["O", 0.4679, 0.832, 0.3921], ["O", 0.9702, 0.252, 0.7031], ["O", 0.2058, 0.3329, 0.3552], ["Zr", 0.925, 0.6043, 0.5814], ["Al", 0.3118, 0.2396, 0.3433], ["O", 0.4791, 0.2876, 0.6814], ["O", 0.069, 0.9294, 0.6069], ["O", 0.0313, 0.1308, 0.6392], ["O", 0.9411, 0.9452, 0.7942], ["Zr", 0.552, 0.9461, 0.6274], ["O", 0.2137, 0.3187, 0.7593], ["O", 0.8253, 0.6923, 0.5451], ["O", 0.4175, 0.7926, 0.8949], ["O", 0.5564, 0.1817, 0.856], ["O", 0.4542, 0.2015, 0.3406], ["Zr", 0.244, 0.7017, 0.5508], ["O", 0.2104, 0.1319, 0.717], ["H", 0.4283, 0.4359, 0.2199], ["H", 0.3093, 0.1788, 0.2539], ["H", 0.7187, 0.6695, 0.2418], ["H", 0.8315, 0.6851, 0.283], ["H", 0.842, 0.8108, 0.8281], ["H", 0.208, 0.9335, 0.8449], ["H", 0.4671, 0.7834, 0.9232], ["H", 0.0416, 0.7984, 0.9203]]}, "structure_after_r2scan": {"lattice_angstrom": [[11.424, 0.0, 0.0], [-5.712, 9.894, 0.0], [0.0, 0.0, 25.6]], "sites_fractional": [["W", 0.1433, 0.6495, 0.0654], ["Se", 0.8098, 0.3153, 0.9992], ["Se", 0.8096, 0.3162, 0.1302], ["W", 0.3103, 0.9836, 0.0655], ["Se", 0.9771, 0.6491, 0.0001], ["Se", 0.9753, 0.6483, 0.1304], ["W", 0.1432, 0.1503, 0.0651], ["Se", 0.8105, 0.8161, 0.9996], ["Se", 0.8089, 0.815, 0.1302], ["W", 0.31, 0.483, 0.0647], ["Se", 0.9765, 0.1495, 0.9997], ["Se", 0.9763, 0.1499, 0.1303], ["W", 0.4755, 0.816, 0.0646], ["Se", 0.1435, 0.4836, 0.9996], ["Se", 0.1436, 0.4823, 0.1303], ["W", 0.4773, 0.3163, 0.0646], ["Se", 0.1439, 0.9838, 0.0003], ["Se", 0.1433, 0.9835, 0.1305], ["W", 0.6431, 0.6488, 0.0645], ["Se", 0.31, 0.3161, 0.9995], ["Se", 0.3109, 0.317, 0.1298], ["W", 0.8099, 0.9826, 0.0649], ["Se", 0.4763, 0.6491, 0.9993], ["Se", 0.4768, 0.65, 0.1296], ["W", 0.6429, 0.1499, 0.0648], ["Se", 0.308, 0.8167, 0.0002], ["Se", 0.3103, 0.8165, 0.1306], ["W", 0.81, 0.482, 0.0643], ["Se", 0.4762, 0.149, 0.9994], ["Se", 0.4772, 0.1507, 0.1305], ["W", 0.9766, 0.816, 0.0653], ["Se", 0.6434, 0.4825, 0.9988], ["Se", 0.6452, 0.4828, 0.1291], ["W", 0.9766, 0.3164, 0.0649], ["Se", 0.6434, 0.9834, 0.9998], ["Se", 0.6425, 0.9828, 0.1299], ["O", 0.7764, 0.8162, 0.624], ["O", 0.2713, 0.599, 0.3566], ["Al", 0.1341, 0.2298, 0.6966], ["Al", 0.43, 0.7259, 0.8367], ["O", 0.1232, 0.707, 0.6109], ["O", 0.4701, 0.2227, 0.7699], ["O", 0.9287, 0.9848, 0.5558], ["O", 0.1965, 0.7322, 0.4405], ["O", 0.3818, 0.4118, 0.5544], ["Al", 0.2919, 0.7527, 0.3827], ["O", 0.2651, 0.9957, 0.8167], ["O", 0.3795, 0.8394, 0.6062], ["O", 0.4528, 0.2521, 0.5097], ["O", 0.8402, 0.2809, 0.7957], ["Zr", 0.0734, 0.4205, 0.3396], ["O", 0.3654, 0.7877, 0.7863], ["O", 0.0892, 0.8949, 0.4222], ["Al", 0.3957, 0.0753, 0.5153], ["O", 0.2859, 0.3639, 0.657], ["O", 0.527, 0.0368, 0.7618], ["O", 0.8984, 0.2269, 0.5346], ["O", 0.067, 0.8021, 0.8822], ["O", 0.6439, 0.889, 0.5609], ["O", 0.3498, 0.2711, 0.2715], ["O", 0.7061, 0.7235, 0.7276], ["Al", 0.0642, 0.3331, 0.5054], ["O", 0.9175, 0.4273, 0.6254], ["O", 0.4669, 0.4547, 0.342], ["O", 0.7444, 0.1104, 0.6151], ["Zr", 0.9335, 0.2598, 0.6196], ["O", 0.3178, 0.1335, 0.5928], ["Zr", 0.6641, 0.3327, 0.5101], ["Al", 0.9458, 0.6867, 0.8401], ["O", 0.6204, 0.4767, 0.4764], ["O", 0.4127, 0.7443, 0.5067], ["O", 0.3162, 0.2653, 0.416], ["O", 0.47, 0.0428, 0.6598], ["O", 0.0028, 0.3546, 0.4412], ["Zr", 0.0143, 0.5505, 0.4596], ["O", 0.0617, 0.7081, 0.5155], ["O", 0.7148, 0.4664, 0.7535], ["Zr", 0.122, 0.0947, 0.4297], ["O", 0.7459, 0.0035, 0.7399], ["Zr", 0.5418, 0.7812, 0.4543], ["O", 0.5577, 0.1133, 0.5425], ["Al", 0.8249, 0.8986, 0.7448], ["Al", 0.8204, 0.1851, 0.7396], ["Al", 0.968, 0.4463, 0.8033], ["O", 0.9916, 0.5205, 0.7372], ["O", 0.9677, 0.4266, 0.2804], ["O", 0.663, 0.1444, 0.3612], ["Zr", 0.572, 0.4187, 0.2862], ["O", 0.4277, 0.5593, 0.4329], ["Zr", 0.4625, 0.0567, 0.3771], ["O", 0.1386, 0.5149, 0.813], ["Zr", 0.8281, 0.1659, 0.414], ["Zr", 0.1865, 0.6987, 0.7468], ["Al", 0.356, 0.5029, 0.3685], ["Zr", 0.4238, 0.594, 0.6799], ["O", 0.7186, 0.2419, 0.7036], ["O", 0.39, 0.0353, 0.4477], ["O", 0.9475, 0.084, 0.4231], ["Zr", 0.2598, 0.9285, 0.6266], ["Zr", 0.7083, 0.076, 0.5273], ["O", 0.6883, 0.9861, 0.4572], ["Zr", 0.4777, 0.3389, 0.6078], ["Al", 0.7224, 0.671, 0.6628], ["O", 0.1628, 0.2497, 0.4919], ["O", 0.8362, 0.6108, 0.6533], ["O", 0.0561, 0.7503, 0.7845], ["Al", 0.1666, 0.8624, 0.4771], ["Zr", 0.1044, 0.9462, 0.7546], ["O", 0.2844, 0.9047, 0.5349], ["O", 0.3956, 0.56, 0.824], ["O", 0.9061, 0.2388, 0.344], ["Al", 0.7648, 0.6414, 0.4794], ["O", 0.8009, 0.7089, 0.8339], ["Al", 0.3774, 0.2938, 0.7335], ["O", 0.9772, 0.7542, 0.3298], ["O", 0.4672, 0.4818, 0.7383], ["O", 0.8642, 0.4738, 0.5182], ["O", 0.559, 0.5522, 0.6393], ["O", 0.7271, 0.2314, 0.4649], ["Zr", 0.4083, 0.3903, 0.4746], ["O", 0.2749, 0.8828, 0.349], ["Al", 0.9499, 0.9454, 0.6321], ["O", 0.1753, 0.0284, 0.5001], ["Al", 0.5359, 0.1653, 0.7107], ["Zr", 0.8235, 0.4533, 0.6959], ["O", 0.6404, 0.2958, 0.2566], ["Zr", 0.6718, 0.3615, 0.8242], ["O", 0.3261, 0.5962, 0.6118], ["Al", 0.5544, 0.8942, 0.7575], ["O", 0.518, 0.8076, 0.6933], ["O", 0.0016, 0.5353, 0.3783], ["Zr", 0.7743, 0.3101, 0.3061], ["O", 0.2067, 0.8604, 0.704], ["O", 0.8694, 0.6221, 0.4329], ["Zr", 0.5948, 0.6, 0.7962], ["Al", 0.8939, 0.6043, 0.3651], ["O", 0.1345, 0.5139, 0.5157], ["O", 0.5297, 0.5079, 0.2278], ["Al", 0.769, 0.8256, 0.5516], ["O", 0.1121, 0.3207, 0.576], ["Zr", 0.1332, 0.1159, 0.5604], ["O", 0.1707, 0.0721, 0.3506], ["O", 0.5922, 0.7959, 0.8037], ["O", 0.7513, 0.6335, 0.2701], ["O", 0.2677, 0.5695, 0.7247], ["O", 0.658, 0.3821, 0.5864], ["Al", 0.1223, 0.8955, 0.3542], ["Al", 0.2723, 0.4316, 0.5957], ["Al", 0.2505, 0.4702, 0.7834], ["O", 0.9523, 0.9146, 0.6997], ["O", 0.751, 0.4606, 0.3376], ["O", 0.7027, 0.7569, 0.4834], ["Al", 0.4444, 0.0836, 0.8113], ["O", 0.8819, 0.5093, 0.8424], ["O", 0.5843, 0.4615, 0.8449], ["O", 0.4666, 0.8447, 0.3953], ["O", 0.974, 0.2467, 0.7015], ["O", 0.2098, 0.3495, 0.347], ["Zr", 0.9319, 0.6091, 0.5808], ["Al", 0.3152, 0.2499, 0.3422], ["O", 0.4863, 0.2833, 0.6804], ["O", 0.0845, 0.9261, 0.6079], ["O", 0.0426, 0.1287, 0.6378], ["O", 0.9512, 0.9446, 0.7936], ["Zr", 0.5619, 0.9384, 0.6319], ["O", 0.219, 0.3146, 0.7581], ["O", 0.8217, 0.6899, 0.5455], ["O", 0.4236, 0.7941, 0.8947], ["O", 0.565, 0.1824, 0.8567], ["O", 0.4547, 0.2079, 0.3462], ["Zr", 0.2532, 0.7042, 0.5504], ["O", 0.2191, 0.1282, 0.716], ["H", 0.4345, 0.4623, 0.22], ["H", 0.3327, 0.1907, 0.2531], ["H", 0.7316, 0.6785, 0.2425], ["H", 0.8427, 0.6934, 0.2849], ["H", 0.8459, 0.8086, 0.8305], ["H", 0.2135, 0.9324, 0.8453], ["H", 0.5046, 0.8604, 0.9122], ["H", 0.0551, 0.8157, 0.9184]]}, "definitions": "The barrier for holes is the channel's valence edge less the insulator's, and that for electrons is the insulator's conduction edge less the channel's. By our own rule, the glass's valence edge passes over one filled level for every 20 anions, which in oxides usually puts it 0.2 to 0.7 eV under the highest, and with nitrogen can put it further. Its conduction edge passes over up to as many empty levels that are spread over fewer than ten atoms.", "run_times": ["r²SCAN and HSE06 on the channel in our DFT code, 2 runs (3 to 12 atoms): 24 to 45 s each on 16 vCPUs (AMD EPYC, Intel Xeon).", "melt, quench and vibrations of the glass with PET-MAD, 6 runs (110 atoms): 1,083 to 4,447 s each on 4 vCPUs (AMD EPYC, Intel Xeon).", "r²SCAN relaxation of the glass in our DFT code, 6 runs (110 atoms): 102 to 348 s each on 16 vCPUs (AMD EPYC, Intel Xeon).", "levels of the glass in our DFT code, once with HSE06 and twice with dielectric-dependent PBE0, 6 runs (110 atoms): 188 to 1,112 s each on 16 vCPUs (AMD EPYC, Intel Xeon).", "melt and quench of the film with PET-MAD, 16 runs (144 atoms): 2,240 to 4,421 s each on 4 vCPUs (AMD EPYC).", "relaxation of the sheet on the film with PET-MAD and D3, 16 runs (180 atoms): 433 to 781 s each on 4 vCPUs (AMD EPYC).", "r²SCAN+rVV10 relaxation of the stack in our DFT code, 16 runs (180 atoms): 71 to 317 s each on 16 vCPUs (AMD EPYC, Intel Xeon)."]}